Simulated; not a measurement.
{"formula": "Al2SnO5", "space_group": "Cmcm", "property": "Bader charges", "method": {"name": "r²SCAN, with Bader's analysis of the density", "program": "our DFT code", "known_error": "In our tests on over 100 crystals, our DFT code's and VASP's mean charges of an element differed by 0.01 e in the median, and by about 0.3 e at most, in perchlorates, where our DFT code's match a calculation with all the electrons."}, "notes": ["Sites are numbered by element in the order of the structure's list, and are given only where an element's atoms differ by 0.05 e or more.", "A Bader charge is not an oxidation state: in a salt it's usually smaller, and in an alloy it also counts how the atoms share the space.", "Our own script averages the atoms' charges, and gives any maximum of the density on a bond between two like atoms of a non-metal or metalloid to those atoms.", "The values leave out spin–orbit coupling.", "The remaining notes are on the crystal's structure and ground state.", "The gap in r²SCAN is typically 20 to 30% too narrow, by our tests."], "values": {"mean_charges_e": {"Al": 2.59, "Sn": 2.6, "O": -1.56}, "charges_of_unlike_sites_e": {"O1": -1.44, "O2": -1.54, "O3": -1.62}, "mean_basin_volumes_Å3": {"Al": 3.3, "Sn": 10.4, "O": 14.1}}, "structure": {"cell": {"a": 3.637, "b": 9.571, "c": 10.057}, "sites": [["Al", "8f", 0, 0.1361, 0.0528], ["Sn", "4c", 0, 0.8133, 0.25], ["O", "4c", 0, 0.2226, 0.25], ["O", "8f", 0, 0.0435, 0.6097], ["O", "8f", 0, 0.3102, 0.5659]], "relaxed_in": "r²SCAN", "starting_structure": "a calculated one from the Alexandria database"}, "ground_state": {"method": "r²SCAN", "program": "our DFT code", "energy_above_hull_meV_per_atom": 98, "magnetic_order": "none"}, "run_times": {"this_property": ["Our DFT code, r²SCAN single point with Bader charges (16 atoms, 240 k-points): 23 s on 4 vCPUs (AMD EPYC)."]}}